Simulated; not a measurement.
{"formula": "C6H6Cl2N4O2", "space_group": "P-1", "property": "electric field gradients and quadrupole couplings", "method": {"name": "r²SCAN+rVV10", "program": "dft", "known_error": "In our tests on 74 crystals, 83 quadrupole couplings of various elements lay typically 10% from the measured ones, and within 25% four times in five, though small ones can be far off."}, "notes": ["The gradients are for atoms at rest. Vzz is the tensor's principal value of largest size. A coupling is the size of eQVzz/h, for the isotope's tabulated quadrupole moment Q (Stone, IAEA, INDC(NDS)-0833, 2021). A site's number counts its element's sites in the structure's order.", "Our tests had no ²H, and no ¹⁴N in a molecule. Where water or a CH₃, NH₃ or NH₄ group turns, a measured coupling is an average, and can be far smaller.", "The remaining notes are on the crystal's structure and ground state.", "In a crystal of molecules, the gap in r²SCAN+rVV10 was typically 35 to 45% narrower than by G₀W₀ in our tests."], "caution": "Some of these results are doubtful; see the notes after them.", "values": {"sites": {"C1": {"Vzz_1e21_V_per_m2": 2.53, "asymmetry": 0.25}, "C2": {"Vzz_1e21_V_per_m2": 3.61, "asymmetry": 0.98}, "C3": {"Vzz_1e21_V_per_m2": -2.55, "asymmetry": 0.34}, "C4": {"Vzz_1e21_V_per_m2": -2.38, "asymmetry": 0.54}, "C5": {"Vzz_1e21_V_per_m2": 2.88, "asymmetry": 0.55}, "C6": {"Vzz_1e21_V_per_m2": 5.0, "asymmetry": 0.05}, "C7": {"Vzz_1e21_V_per_m2": 2.89, "asymmetry": 0.57}, "C8": {"Vzz_1e21_V_per_m2": -2.56, "asymmetry": 0.32}, "C9": {"Vzz_1e21_V_per_m2": -2.4, "asymmetry": 0.49}, "C10": {"Vzz_1e21_V_per_m2": 5.12, "asymmetry": 0.05}, "C11": {"Vzz_1e21_V_per_m2": 3.57, "asymmetry": 0.99}, "C12": {"Vzz_1e21_V_per_m2": 2.51, "asymmetry": 0.25}, "H1": {"Vzz_1e21_V_per_m2": 2.76, "asymmetry": 0.1, "isotope": "2H", "quadrupole_coupling_size_MHz": 0.191, "highest_NQR_line_MHz": 0.148}, "H2": {"Vzz_1e21_V_per_m2": 2.89, "asymmetry": 0.22, "isotope": "2H", "quadrupole_coupling_size_MHz": 0.2, "highest_NQR_line_MHz": 0.161}, "H3": {"Vzz_1e21_V_per_m2": 2.7, "asymmetry": 0.09, "isotope": "2H", "quadrupole_coupling_size_MHz": 0.187, "highest_NQR_line_MHz": 0.144}, "H4": {"Vzz_1e21_V_per_m2": 2.68, "asymmetry": 0.07, "isotope": "2H", "quadrupole_coupling_size_MHz": 0.186, "highest_NQR_line_MHz": 0.142}, "H5": {"Vzz_1e21_V_per_m2": 2.79, "asymmetry": 0.08, "isotope": "2H", "quadrupole_coupling_size_MHz": 0.193, "highest_NQR_line_MHz": 0.149}, "H6": {"Vzz_1e21_V_per_m2": 2.66, "asymmetry": 0.1, "isotope": "2H", "quadrupole_coupling_size_MHz": 0.184, "highest_NQR_line_MHz": 0.142}, "H7": {"Vzz_1e21_V_per_m2": 2.7, "asymmetry": 0.1, "isotope": "2H", "quadrupole_coupling_size_MHz": 0.186, "highest_NQR_line_MHz": 0.144}, "H8": {"Vzz_1e21_V_per_m2": 2.69, "asymmetry": 0.08, "isotope": "2H", "quadrupole_coupling_size_MHz": 0.186, "highest_NQR_line_MHz": 0.143}, "H9": {"Vzz_1e21_V_per_m2": 2.77, "asymmetry": 0.1, "isotope": "2H", "quadrupole_coupling_size_MHz": 0.191, "highest_NQR_line_MHz": 0.148}, "H10": {"Vzz_1e21_V_per_m2": 2.71, "asymmetry": 0.08, "isotope": "2H", "quadrupole_coupling_size_MHz": 0.187, "highest_NQR_line_MHz": 0.144}, "H11": {"Vzz_1e21_V_per_m2": 2.92, "asymmetry": 0.22, "isotope": "2H", "quadrupole_coupling_size_MHz": 0.201, "highest_NQR_line_MHz": 0.162}, "H12": {"Vzz_1e21_V_per_m2": 2.71, "asymmetry": 0.1, "isotope": "2H", "quadrupole_coupling_size_MHz": 0.188, "highest_NQR_line_MHz": 0.145}, "O1": {"Vzz_1e21_V_per_m2": -14.8, "asymmetry": 0.02, "isotope": "17O", "quadrupole_coupling_size_MHz": 9.13, "highest_NQR_line_MHz": 2.74}, "O2": {"Vzz_1e21_V_per_m2": 15.4, "asymmetry": 0.42, "isotope": "17O", "quadrupole_coupling_size_MHz": 9.54, "highest_NQR_line_MHz": 2.77}, "O3": {"Vzz_1e21_V_per_m2": 15.5, "asymmetry": 0.39, "isotope": "17O", "quadrupole_coupling_size_MHz": 9.59, "highest_NQR_line_MHz": 2.8}, "O4": {"Vzz_1e21_V_per_m2": -14.7, "asymmetry": 0.03, "isotope": "17O", "quadrupole_coupling_size_MHz": 9.1, "highest_NQR_line_MHz": 2.73}, "N1": {"Vzz_1e21_V_per_m2": -7.69, "asymmetry": 0.42, "isotope": "14N", "quadrupole_coupling_size_MHz": 3.8, "highest_NQR_line_MHz": 3.24}, "N2": {"Vzz_1e21_V_per_m2": -7.36, "asymmetry": 0.43, "isotope": "14N", "quadrupole_coupling_size_MHz": 3.64, "highest_NQR_line_MHz": 3.12}, "N3": {"Vzz_1e21_V_per_m2": -7.68, "asymmetry": 0.33, "isotope": "14N", "quadrupole_coupling_size_MHz": 3.8, "highest_NQR_line_MHz": 3.16}, "N4": {"Vzz_1e21_V_per_m2": -6.96, "asymmetry": 0.42, "isotope": "14N", "quadrupole_coupling_size_MHz": 3.44, "highest_NQR_line_MHz": 2.94}, "N5": {"Vzz_1e21_V_per_m2": -7.56, "asymmetry": 0.36, "isotope": "14N", "quadrupole_coupling_size_MHz": 3.74, "highest_NQR_line_MHz": 3.14}, "N6": {"Vzz_1e21_V_per_m2": -7.02, "asymmetry": 0.41, "isotope": "14N", "quadrupole_coupling_size_MHz": 3.47, "highest_NQR_line_MHz": 2.96}, "N7": {"Vzz_1e21_V_per_m2": -7.37, "asymmetry": 0.43, "isotope": "14N", "quadrupole_coupling_size_MHz": 3.64, "highest_NQR_line_MHz": 3.13}, "N8": {"Vzz_1e21_V_per_m2": -7.67, "asymmetry": 0.42, "isotope": "14N", "quadrupole_coupling_size_MHz": 3.79, "highest_NQR_line_MHz": 3.24}, "Cl1": {"Vzz_1e21_V_per_m2": 34.4, "asymmetry": 0.26, "Vzz_axis": "towards a neighbouring C", "isotope": "35Cl", "quadrupole_coupling_size_MHz": 68.0, "highest_NQR_line_MHz": 34.4}, "Cl2": {"Vzz_1e21_V_per_m2": 34.7, "asymmetry": 0.24, "Vzz_axis": "towards a neighbouring C", "isotope": "35Cl", "quadrupole_coupling_size_MHz": 68.6, "highest_NQR_line_MHz": 34.6}, "Cl3": {"Vzz_1e21_V_per_m2": 34.5, "asymmetry": 0.26, "Vzz_axis": "towards a neighbouring C", "isotope": "35Cl", "quadrupole_coupling_size_MHz": 68.1, "highest_NQR_line_MHz": 34.4}, "Cl4": {"Vzz_1e21_V_per_m2": 34.7, "asymmetry": 0.23, "Vzz_axis": "towards a neighbouring C", "isotope": "35Cl", "quadrupole_coupling_size_MHz": 68.6, "highest_NQR_line_MHz": 34.6}}}, "structure": {"cell": {"a": 7.236, "b": 9.579, "c": 13.288, "alpha": 97.57, "beta": 93.13, "gamma": 90.6}, "sites": [["C", "2i", 0.1097, 0.4906, 0.1553], ["C", "2i", 0.1245, 0.2724, 0.7168], ["C", "2i", 0.1417, 0.8286, 0.7556], ["C", "2i", 0.1456, 0.8558, 0.9227], ["C", "2i", 0.1674, 0.4211, 0.7668], ["C", "2i", 0.1734, 0.1103, 0.574], ["C", "2i", 0.339, 0.005, 0.2363], ["C", "2i", 0.3497, 0.4237, 0.2483], ["C", "2i", 0.3514, 0.3855, 0.0814], ["C", "2i", 0.3552, 0.7731, 0.4368], ["C", "2i", 0.3824, 0.8746, 0.286], ["C", "2i", 0.3868, 0.9318, 0.8451], ["H", "2i", 0.0288, 0.076, 0.567], ["H", "2i", 0.1142, 0.4553, 0.9258], ["H", "2i", 0.1467, 0.4935, 0.7106], ["H", "2i", 0.1918, -0.0014, 0.2134], ["H", "2i", 0.2291, 0.1112, 0.4999], ["H", "2i", 0.2524, 0.0413, 0.6187], ["H", "2i", 0.2479, 0.6944, 0.409], ["H", "2i", 0.314, 0.425, 0.7912], ["H", "2i", 0.3399, 0.813, 0.5162], ["H", "2i", 0.363, 0.0985, 0.292], ["H", "2i", 0.3872, 0.9807, 0.0765], ["H", "2i", 0.4906, 0.7272, 0.4254], ["O", "2i", 0.0479, 0.1818, 0.7555], ["O", "2i", 0.188, 0.2533, 0.6237], ["O", "2i", 0.3346, 0.8936, 0.3825], ["O", "2i", 0.4481, 0.7681, 0.2445], ["N", "2i", 0.0609, 0.4616, 0.8535], ["N", "2i", 0.051, 0.8055, 0.8365], ["N", "2i", 0.1894, 0.485, 0.2491], ["N", "2i", 0.1932, 0.4471, 0.0681], ["N", "2i", 0.3041, 0.8884, 0.7524], ["N", "2i", 0.3061, 0.9217, 0.9336], ["N", "2i", 0.4414, 0.368, 0.1689], ["N", "2i", 0.4426, 0.0144, 0.1483], ["Cl", "2i", 0.0276, 0.7698, 0.6395], ["Cl", "2i", 0.0473, 0.8291, 0.034], ["Cl", "2i", 0.4591, 0.411, 0.3662], ["Cl", "2i", 0.453, 0.3168, 0.9716]], "relaxed_in": "r²SCAN+rVV10", "starting_structure": "a measured one from the Crystallography Open Database"}, "ground_state": {"method": "r²SCAN+rVV10", "program": "dft", "energy_above_hull_meV_per_atom": 253, "magnetic_order": "none"}, "notes_on_the_results": {"notes": ["By Löwdin's projections, Cl2's p orbital along the axis of Vzz holds 1.25 electrons, and the two across it 1.91 each on average; Cl3's p orbital along the axis of Vzz holds 1.27 electrons, and the two across it 1.92 each on average; Cl4's p orbital along the axis of Vzz holds 1.25 electrons, and the two across it 1.92 each on average. These counts move charge from anions to cations, so they compare only between sites with like neighbours, and to about 0.03 electron. In our tests such counts followed large changes of a gradient, but not always those of about 10%.", "Where the asymmetry is near 1, Vzz's sign and axis say little."]}, "run_times": {"this_property": ["r²SCAN+rVV10 single point with electric field gradients (80 atoms, 48 k-points): 38 s on 16 vCPUs (AMD EPYC).", "r²SCAN+rVV10 single point (80 atoms, 48 k-points): 2.6 min on 16 vCPUs (Intel Xeon).", "Together these used 52 vCPU-minutes."]}}